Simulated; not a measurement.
{"reaction": "[Sn(HO₂)(OH)₃(H₂O)₂] + H₂O₂ ⇌ [Sn(HO₂)₂(OH)₂(H₂O)₂] + H₂O", "what": "Exchange of hydroxide, oxide or water for H₂O₂, to give Sn(IV) with 2 × peroxide, at a net charge of 0", "ligand": {"name": "peroxide", "as_a_neutral_molecule": "H₂O₂", "SMILES_without_its_movable_protons,_and_with_its_donors_numbered": "[O-:1][O-:2]"}, "about": "An equilibrium in water at 25 °C and infinite dilution, of the sort that decides what wet etches, cleans and polishes dissolve and keep in solution. A complex here has one central atom, and is given in its lowest form found, with whatever number of bound waters that has. Ions and ligands are crossed to fill series, so many of these species would really precipitate, polymerise or react further, or form too slowly to be seen, and none of that is considered.", "series": ["Exchange of hydroxide, oxide or water for H₂O₂, to give M(IV) with 2 × peroxide, at a net charge of 0", "Exchange of hydroxide, oxide or water for L, with a charge of 0, to give Sn(IV) with 2 × L, at a net charge of 0", "Exchange of hydroxide, oxide or water for H₂O₂, to give Sn(IV) with n × peroxide, at a net charge of 0", "Exchange of hydroxide, oxide or water for H₂O₂, to give Sn(IV) with 2 × peroxide, at a net charge of q"], "method": {"solvent": "There are two models of the water, both inside a continuum. The fuller one gives each solute 12 explicit outer waters, beyond any that are bound to its centre. The other has no outer waters. The continuum has no hydrogen bonds, and hydrates small or highly charged ions too weakly, so without outer waters a reaction that neutralises charge is often too favourable by many powers of ten.", "structures": "The learned potential OrbMol-v2, with a cheap continuum and corrections from DFT, searched the number of bound waters, the donors, the protons' places, the shape and the conformation. The lowest forms were then relaxed in B3LYP-D4 by PySCF, in C-PCM water with SMD's radii, with def2-SVP on H to F, def2-TZVP on heavier atoms (less the main groups' f functions), and diffuse functions on N, chalcogens and halogens. They were ranked by their free energy in ωB97M-V, the main method, less 8 kJ/mol for each bound water, which is our estimate of its gain from outer waters. The lowest was given outer waters, as were any close second and any likely form with one or two more bound waters, which may last only among outer ones. The lowest of those was then taken, by that method and the potential's vibrations, or by DFT's own where those were in doubt. It's used in every method. The model with no outer waters uses the form from which that cluster was begun, which needn't be its own lowest. Except under its clusters, a species is described below as it is with no outer waters.", "outer_waters": "The learned potential searched about 250 arrangements of the outer waters on that form, and B3LYP-D4 relaxed the whole of the likeliest cluster in which the solute keeps its protons and ligands. Its vibrations are from one-sided differences of DFT's forces, less the potential's estimate of their anharmonic error. A solute X has the chemical potential of X(H₂O)₁₂, less that of (H₂O)₁₂ at a twelfth of the liquid's concentration. One minimum so stands for the liquid's many arrangements. Bound waters may come off as it relaxes, which leaves more than 12 outer ones, and those further ones are subtracted at water's own chemical potential. The solute's conformation isn't searched again among the waters, so it may keep an inner hydrogen bond that they would really open. A free ligand, or an ion with only water's ligands, usually has the mean of two or three independent searches. Any CCSD(T) value with outer waters is ωB97M-V's, plus what CCSD(T) changes in the reaction without them, in which each proton is for this counted as H₃O⁺ less H₂O. There is none if a species has another form among the waters.", "free_energies": "All methods share the terms for nuclear motion: a rigid rotor with B3LYP-D4's unscaled harmonic vibrations, from differences of its forces, with Grimme's free-rotor entropy for modes under about 100 cm⁻¹. Small imaginary wavenumbers, which waters' nearly free turns often give, count as real. The terms include the spin's multiplicity and the symmetry number, which for a complex and its clusters is that of its donors on the nearest ideal polyhedron, halved if it's chiral and its ligand isn't. A linear complex has the whole molecule's, if that is larger. Other forms, conformers and orbital degeneracy aren't counted. Solutes are at 1 mol/L, and water is the pure liquid.", "energies": "Final energies are single points by PySCF, in the def2-TZVPD basis with density fitting, in SMD's continuum of water at 25 °C, with SMD18's radii for Br and I and at least 2 Å for each metal. Elements past Kr have def2's scalar-relativistic core potentials, and there is no other relativity, no spin–orbit coupling and no counterpoise correction. The second continuum is C-PCM, with 1.2 times the van der Waals radii (1.32 Å for H, and at least 2.4 Å for metals) and no surface tensions. The values in a vacuum are on the same structures. There most ions with two or more negative charges don't bind their last electrons, which only the basis holds in. CCSD(T) is a composite estimate of its basis limit in a vacuum, with ωB97M-V's solvation energy added: Hartree–Fock in quadruple zeta, MP2's correlation extrapolated from triple and quadruple zeta (both by PySCF), and Psi4's DLPNO-CCSD(T) less its local MP2 in triple zeta, with its normal cut-offs, but for a tight one on pairs and looser ones on triples. The bases are jun-cc-pV(n+d)Z for H, B to F and Al to Cl, cc-pwCVnZ for the d block, and aug-cc-pwCVnZ less its highest diffuse shell for the heavier p block, with core potentials from Cu on. The d block's outer cores and the heavier p block's d shells are correlated, and other cores are frozen. On 14 small reactions of ours, the local approximation was 0.014 eV (0.6% of their mean size) from canonical CCSD(T) on average, and at most 0.04 eV (3%), and bound every complex a little too weakly.", "water": "With outer waters, a water molecule's chemical potential is the step from (H₂O)₁₂ to (H₂O)₁₃, by the means of about 16 searches of each. Without them, it's that of one molecule in the continuum, at 55.34 mol/L.", "properties": "Charges, spins and Wiberg's bond orders are of ωB97M-V's orbitals in SMD, in intrinsic atomic orbitals that are built on the free atoms' Hartree–Fock orbitals. The frontier levels are that calculation's too, where the lowest empty one is often a diffuse state, and the dipole is about the centre of mass.", "tests": "Of 464 species that were searched again with twice the starts, 13 came out over 14 kJ/mol lower with outer waters, which is 2.5 powers of ten in a constant, and 13 as much higher. The largest fall was 25 kJ/mol. Of 925 searches of outer waters on ions that had several, 1 ended over 25 kJ/mol above their middle one, or the lower of two. Such a stray is left out, but wouldn't be noticed in a complex with a ligand, which nearly always has only one. In 189 reactions with no outer waters, ωB97M-V/def2-QZVPPD was 2.9 kJ/mol from the main method on average (4.2% of their free energies' mean size). In 189 reactions with no outer waters, ωB97M-V by Psi4 was 0.9 kJ/mol from the main method on average (1.3% of their free energies' mean size).", "runs": "The runs below include those on rival forms, whose warnings needn't apply to the forms that are used."}, "results": [{"model": "with 12 outer waters", "equation": "[Sn(HO₂)(OH)₃(H₂O)₂] + H₂O₂ ⇌ [Sn(HO₂)₂(OH)₂(H₂O)₂] + H₂O", "known_error": "We found too few measured constants of this sort to check it. As a rough guide, this is the check of our binding constants. Against 553 binding constants that were measured, or follow from measured constants, ωB97M-V's values with 12 outer waters were 2.5 powers of ten off on average (50% of their mean size), with a mean error of +1.8.", "scatter": "Independent searches of one solute's outer waters scatter by about 6 kJ/mol, which here is a standard deviation of about 1.5 in the value.", "log₁₀ K of exchange": {"ωB97M-V": -1.8, "PBE0-D3(BJ)": -1.2, "r²SCAN-D4": -1.8, "CCSD(T)": -1.9}, "agreement": "The 4 methods agree in sign, and span 0.7, or 39% of ωB97M-V's value. They share the structures and the model of the water, whose errors aren't in that spread."}, {"model": "with no outer waters", "equation": "[Sn(HO₂)(OH)₃(H₂O)₂] + H₂O₂ ⇌ [Sn(HO₂)₂(OH)₂(H₂O)₂] + H₂O", "known_error": "We found too few measured constants of this sort to check it. As a rough guide, this is the check of our binding constants. Against 553 binding constants that were measured, or follow from measured constants, ωB97M-V's values with no outer waters were 9.3 powers of ten off on average (185% of their mean size), with a mean error of +9.3.", "log₁₀ K of exchange": {"ωB97M-V": -1.9, "PBE0-D3(BJ)": -1.7, "r²SCAN-D4": -1.0, "LC-ωPBE-D3(BJ)": -2.2, "CCSD(T)": -1.9}, "agreement": "The 5 methods agree in sign, and span 1.2, or 63% of ωB97M-V's value. They share the structures and the model of the water, whose errors aren't in that spread.", "in_another_continuum": {"ωB97M-V in C-PCM": -1.6}}], "free_energy's_parts_kJ_per_mol": {"ωB97M-V energy in a vacuum": -26.2, "ωB97M-V SMD solvation": 18.9, "B3LYP-D4 nuclear motion, with spin and symmetry": 18.0, "total with no outer waters": 10.7, "ωB97M-V change to the model with outer waters": -0.2, "total with 12 outer waters": 10.5}, "species": [{"species": "[Sn(HO₂)(OH)₃(H₂O)₂]", "spin": "singlet", "coordination_number": 6, "shape": "octahedral", "opposite_each_other": ["H₂O and OH", "H₂O and OH", "O of HO₂ and OH"], "bonds_to_the_centre": [{"donor": "O of HO₂", "B3LYP-D4_lengths_Å": [2.089], "ωB97M-V_bond_orders": [0.51]}, {"donor": "OH", "B3LYP-D4_lengths_Å": [2.016, 2.017, 2.023], "ωB97M-V_bond_orders": [0.62, 0.61, 0.61]}, {"donor": "H₂O", "B3LYP-D4_lengths_Å": [2.286, 2.306], "ωB97M-V_bond_orders": [0.28, 0.26]}], "ωB97M-V_charges_e": {"Sn": 1.95, "HO₂": -0.57, "H₂O, on average": 0.16, "OH, on average": -0.57}, "the_ligands'_movable_protons_are_on": {"O": 1}, "most_positive_proton": {"on": "O", "ωB97M-V_charge_e": 0.44, "B3LYP-D4_bond_length_Å": 0.973}, "ωB97M-V_levels_eV": {"highest filled": -10.111, "lowest empty": 0.241}, "ωB97M-V_dipole_D": 11.51, "ωB97M-V_SMD_solvation_energy_kJ_per_mol": -176.2, "CCSD_T1_diagnostic": 0.0148, "B3LYP-D4_zero_point_energy_kJ_per_mol": 274.8, "symmetry_number": 1, "searched": {"relaxations by the learned potential": 396, "constitutions ranked by DFT": 35, "forms that DFT began to relax": 9}, "other_forms": [{"form": "[Sn(HO₂)(OH)₃(H₂O)]", "spin": "singlet", "shape": "trigonal bipyramidal", "donors": {"O of HO₂": 1, "OH": 3, "H₂O": 1}, "the_ligands'_movable_protons_are_on": {"O": 1}, "free_energy_above_it_with_no_outer_waters_kJ_per_mol": {"ωB97M-V": 9.4, "PBE0-D3(BJ)": 6.7, "r²SCAN-D4": 14.8, "LC-ωPBE-D3(BJ)": 4.6}}], "its_clusters_with_outer_waters": [{"hydrogen_bonds_given_to_the_outer_waters": 5, "hydrogen_bonds_taken_from_them": 6, "ωB97M-V_charge_on_them_e": 0.04, "B3LYP-D4_bonds_to_the_centre_Å": {"O of HO₂": [2.088], "OH": [2.03, 2.039, 2.054], "H₂O": [2.208, 2.212]}, "ωB97M-V_chemical_potential_less_that_with_no_outer_waters_kJ_per_mol": -23.1}]}, {"species": "H₂O₂", "spin": "singlet", "the_ligands'_movable_protons_are_on": {"O": 2}, "most_positive_proton": {"on": "O", "ωB97M-V_charge_e": 0.427, "B3LYP-D4_bond_length_Å": 0.975}, "ωB97M-V_most_negative_donor's_charge_e": -0.43, "ωB97M-V_levels_eV": {"highest filled": -11.226, "lowest empty": 1.436}, "ωB97M-V_dipole_D": 2.77, "ωB97M-V_SMD_solvation_energy_kJ_per_mol": -37.8, "CCSD_T1_diagnostic": 0.012, "B3LYP-D4_zero_point_energy_kJ_per_mol": 68.7, "symmetry_number": 2, "searched": {"relaxations by the learned potential": 88, "constitutions ranked by DFT": 1, "forms that DFT began to relax": 1}, "its_clusters_with_outer_waters": [{"hydrogen_bonds_given_to_the_outer_waters": 2, "hydrogen_bonds_taken_from_them": 3, "ωB97M-V_charge_on_them_e": 0.06, "ωB97M-V_chemical_potential_less_that_with_no_outer_waters_kJ_per_mol": 17.4}, {"hydrogen_bonds_given_to_the_outer_waters": 2, "hydrogen_bonds_taken_from_them": 3, "ωB97M-V_charge_on_them_e": 0.05, "ωB97M-V_chemical_potential_less_that_with_no_outer_waters_kJ_per_mol": 14.0}, {"hydrogen_bonds_given_to_the_outer_waters": 2, "hydrogen_bonds_taken_from_them": 3, "ωB97M-V_charge_on_them_e": 0.04, "ωB97M-V_chemical_potential_less_that_with_no_outer_waters_kJ_per_mol": 11.1}]}, {"species": "[Sn(HO₂)₂(OH)₂(H₂O)₂]", "spin": "singlet", "coordination_number": 6, "shape": "octahedral", "opposite_each_other": ["H₂O and O of HO₂", "H₂O and OH", "O of HO₂ and OH"], "bonds_to_the_centre": [{"donor": "O of HO₂", "B3LYP-D4_lengths_Å": [2.088, 2.092], "ωB97M-V_bond_orders": [0.52, 0.51]}, {"donor": "OH", "B3LYP-D4_lengths_Å": [2.009, 2.01], "ωB97M-V_bond_orders": [0.63, 0.64]}, {"donor": "H₂O", "B3LYP-D4_lengths_Å": [2.261, 2.274], "ωB97M-V_bond_orders": [0.3, 0.28]}], "ωB97M-V_charges_e": {"Sn": 1.94, "HO₂, on average": -0.57, "OH, on average": -0.55, "H₂O, on average": 0.15}, "the_ligands'_movable_protons_are_on": {"O": 2}, "most_positive_proton": {"on": "O", "ωB97M-V_charge_e": 0.444, "B3LYP-D4_bond_length_Å": 0.973}, "ωB97M-V_levels_eV": {"highest filled": -9.855, "lowest empty": 0.275}, "ωB97M-V_dipole_D": 9.81, "ωB97M-V_SMD_solvation_energy_kJ_per_mol": -164.3, "CCSD_T1_diagnostic": 0.0151, "B3LYP-D4_zero_point_energy_kJ_per_mol": 288.3, "symmetry_number": 0.5, "searched": {"relaxations by the learned potential": 528, "constitutions ranked by DFT": 61, "forms that DFT began to relax": 19}, "other_forms": [{"form": "[Sn(HO₂)₂(OH)₂(H₂O)]", "spin": "singlet", "shape": "trigonal bipyramidal", "donors": {"O of HO₂": 2, "H₂O": 1, "OH": 2}, "the_ligands'_movable_protons_are_on": {"O": 2}, "free_energy_above_it_with_no_outer_waters_kJ_per_mol": {"ωB97M-V": 17.7, "PBE0-D3(BJ)": 10.0, "r²SCAN-D4": 17.8, "LC-ωPBE-D3(BJ)": 13.2}}], "B3LYP-D4_harmonic_wavenumbers_cm⁻¹": "64 75 96 120 130 138 154 160 166 177 186 191 200 213 270 282 297 302 321 358 463 475 491 522 557 565 660 768 817 857 883 929 936 1327 1334 1569 1604 3477 3542 3710 3712 3720 3788 3793 3798", "B3LYP-D4_atoms_Å": "Sn 0.000 0.000 0.000; O -1.067 0.616 1.691; O -0.434 1.762 2.315; O -1.505 0.508 -1.355; O -1.689 1.934 -1.504; O -0.556 -1.931 -0.012; O 0.603 2.174 -0.155; O 1.752 -0.381 0.906; O 1.189 -0.220 -1.925; H 0.174 1.356 2.960; H -2.426 2.125 -0.895; H -1.449 -2.044 -0.376; H -0.119 2.547 -0.714; H 0.429 2.502 0.756; H 2.320 0.404 0.928; H 2.134 0.005 -1.856; H 0.840 0.281 -2.683", "its_clusters_with_outer_waters": [{"hydrogen_bonds_given_to_the_outer_waters": 5, "hydrogen_bonds_taken_from_them": 7, "ωB97M-V_charge_on_them_e": 0.02, "B3LYP-D4_bonds_to_the_centre_Å": {"O of HO₂": [2.097, 2.099], "OH": [2.016, 2.019], "H₂O": [2.174, 2.255]}, "ωB97M-V_chemical_potential_less_that_with_no_outer_waters_kJ_per_mol": -18.2}], "the_first_cluster's_B3LYP-D4_atoms_Å": "Sn 0.000 0.000 0.000; O -1.198 0.667 1.589; O -0.789 1.974 2.066; O -1.483 0.348 -1.441; O -1.463 1.678 -2.009; O -0.625 -1.913 0.163; O 0.433 2.196 -0.269; O 1.623 -0.164 1.186; O 1.302 -0.338 -1.708; H -0.308 1.756 2.924; H -2.392 2.011 -1.782; H -1.385 -2.104 -0.409; H -0.241 2.434 -0.957; H 0.102 2.553 0.593; H 2.466 -0.085 0.700; H 2.265 -0.168 -1.490; H 1.073 0.213 -2.525; O 3.084 2.899 -1.138; H 2.966 2.980 -2.116; H 2.177 2.763 -0.798; O -3.108 3.328 2.871; H -3.127 4.203 2.455; H -2.246 2.938 2.601; O -3.850 2.429 -1.277; H -3.910 1.970 -0.392; H -4.544 2.029 -1.824; O -3.846 1.224 1.129; H -2.909 0.918 1.221; H -3.874 1.983 1.749; O -0.365 -0.727 -5.451; H -0.979 -1.068 -4.751; H -0.939 -0.395 -6.158; O 3.686 0.302 -0.772; H 3.626 1.286 -0.919; H 4.538 0.013 -1.131; O -1.846 -1.550 -3.323; H -2.803 -1.638 -3.442; H -1.733 -0.833 -2.645; O 1.339 -1.076 3.647; H 1.552 -0.785 2.715; H 2.161 -1.431 4.015; O 2.687 2.926 -3.868; H 2.380 3.771 -4.229; H 1.906 2.323 -3.920; O 0.354 1.347 4.362; H 1.084 1.940 4.596; H 0.774 0.462 4.210; O 0.605 1.150 -3.757; H -0.211 1.500 -3.340; H 0.292 0.535 -4.471; O -0.754 -2.798 2.786; H -0.032 -2.264 3.178; H -0.762 -2.515 1.842"}], "run_times": ["a search by a learned potential (OrbMol-v2, with a cheap continuum), with single points by B3LYP-D4 in C-PCM water in PySCF, 4 runs (3 to 20 atoms): 18 to 225 s each on 8 vCPUs (AMD EPYC, Intel Xeon).", "relaxation of the likeliest forms by B3LYP-D4 in C-PCM water, in PySCF, 6 runs (13 to 17 atoms): 71 to 615 s each on 8 vCPUs (AMD EPYC, Intel Xeon).", "a search by a learned potential (OrbMol-v2, with a cheap continuum), with single points and forces by B3LYP-D4 in C-PCM water in PySCF, 4 runs (16 to 20 atoms): 160 to 512 s each on 8 vCPUs (AMD EPYC, Intel Xeon).", "relaxation of the likeliest forms by B3LYP-D4 in C-PCM water, in PySCF, 2 runs (3 to 4 atoms): 17 to 22 s each on 4 vCPUs (AMD EPYC).", "vibrations by B3LYP-D4 in C-PCM water, in PySCF, 2 runs (3 to 4 atoms): 5 to 9 s each on 4 vCPUs (AMD EPYC).", "def2-TZVPD single points in PySCF, in four functionals in SMD water, and in ωB97M-V also in C-PCM and a vacuum, 18 runs (3 to 17 atoms): 11 to 461 s each on 4 vCPUs (AMD EPYC, Intel Xeon).", "vibrations by B3LYP-D4 in C-PCM water, in PySCF, 4 runs (13 to 17 atoms): 141 to 318 s each on 16 vCPUs (AMD EPYC).", "a search of outer waters by a learned potential (OrbMol-v2, with a cheap continuum), 5 runs (40 to 53 atoms): 629 to 1,013 s each on 32 vCPUs (AMD EPYC).", "relaxation with outer waters by B3LYP-D4 in C-PCM water, in PySCF, 5 runs (40 to 53 atoms): 251 to 971 s each on 16 vCPUs (AMD EPYC).", "vibrations with outer waters by B3LYP-D4 in C-PCM water, in PySCF, 7 runs (40 to 53 atoms): 796 to 2,324 s each on 32 vCPUs (AMD EPYC, Intel Xeon).", "def2-TZVPD single points in PySCF, in three functionals in SMD water, 2 runs (52 to 53 atoms): 1,001 to 1,321 s each on 16 vCPUs (Intel Xeon).", "def2-TZVPD single points in PySCF, in three functionals in SMD water, 3 runs (40 atoms): 822 to 1,223 s each on 8 vCPUs (AMD EPYC)."]}